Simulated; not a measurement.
{"formula": "Sr4YTi5O15", "space_group": "C2/m", "property": "plasma frequency and Fermi velocity", "method": {"name": "r²SCAN+U (U = 1.4 eV on Ti)", "program": "The DFT code and BoltzTraP2 26.3.1", "known_error": "In our tests on 28 metals, its plasma frequencies missed the measured ones by 13% in the median and were mostly too high, most of all in the magnets Fe and FeSn, at 1.7 and 2.6 times the measured."}, "notes": ["BoltzTraP2 interpolated the bands from 1569 irreducible k-points. The sums over the Fermi surface are at 300 K, without spin–orbit coupling. The plasma frequency is Drude's, unscreened. All electrons are taken to have one mean free path λ, which isn't calculated. Correlations that make electrons heavier are left out.", "These figures depend on the U, and this method can leave a real Mott insulator metallic.", "These are the figures of the magnetic order that is given, and can change much with that order.", "The remaining notes are on the crystal's structure and ground state.", "r²SCAN+U can choose the wrong magnetic order, or give one to a crystal that really has none."], "caution": "The crystal's structure or ground state is in some doubt; see the notes after the results.", "values": {"plasma_frequency_eV": 2.02, "rms_fermi_velocity_1e5_m_per_s": 3.44, "resistivity_times_mean_free_path_1e-16_ohm_m2": 43.8, "lowest_plasma_frequency_eV": 1.89, "highest_plasma_frequency_eV": 2.1, "resistivity_times_mean_free_path_along_best_axis_1e-16_ohm_m2": 40.6, "resistivity_times_mean_free_path_along_worst_axis_1e-16_ohm_m2": 48.6, "spin_polarisation_of_current_percent": 86}, "structure": {"cell": {"a": 16.529, "b": 5.524, "c": 6.758, "beta": 105.64}, "sites": [["Sr", "4i", 0.1986, 0, 0.8002], ["Sr", "4i", 0.3998, 0, 0.6012], ["Y", "2a", 0, 0, 0], ["Ti", "2c", 0, 0, 0.5], ["Ti", "4i", 0.1997, 0, 0.3025], ["Ti", "4i", 0.4006, 0, 0.0978], ["O", "2b", 0, 0.5, 0], ["O", "4f", 0.25, 0.25, 0.5], ["O", "4i", 0.1002, 0, 0.4051], ["O", "4i", 0.2985, 0, 0.1909], ["O", "8j", 0.0467, 0.2447, 0.7093], ["O", "8j", 0.1423, 0.2426, 0.1005]], "relaxed_in": "r²SCAN+U (U = 1.4 eV on Ti)", "starting_structure": "a guess, made by putting other elements into another crystal's structure, and relaxing or resizing it with learned potentials"}, "ground_state": {"method": "r²SCAN+U", "program": "dft", "energy_above_hull_meV_per_atom": 39, "magnetic_order": "ferromagnetic", "kind_of_order_is_decided_in_this_method": false}, "notes_on_the_results": {"notes": ["The plasma frequency is 2.10 eV along b, 2.06 at 16° from a and 1.89 at 16° from the normal to the ab plane, with a root mean square of 2.02.", "The resistivity times λ is 40.6 × 10⁻¹⁶ Ω m² along b, 43.0 at 17° from a and 48.6 at 17° from the normal to the ab plane, with a harmonic mean of 43.8.", "The mean plasma frequency is 1.95 eV for the majority spin and 0.53 eV for the minority spin, which add in squares. In these sums the two spins have 0.12 and 0.03 states per eV and atom, with root-mean-square velocities of 3.77 and 1.91 × 10⁵ m/s. With one relaxation time, the current's spin polarisation is 86%, in favour of the majority spin.", "The remaining notes are on the crystal's structure and ground state.", "The magnetic order is undecided, since the lowest states are too close to rank with confidence.", "The ground state's Fermi level lies about 0.5 eV above a gap of about 2.5 eV, with 1 electron between them for every 25 atoms. A functional without exact exchange, or a high symmetry, can spread out a carrier that the real crystal traps.", "The crystal comes out as a metal with its U, which suits insulators: a U favours moments, and an order of charges or orbitals that would open a gap can be missed."]}, "run_times": {"this_property": ["r²SCAN+U single point with band energies, 8 runs (25 atoms, 324 k-points, spin-polarised): from 50 s (bands at 80 k-points) to 2.4 min (bands at 784 k-points) on 16 vCPUs (AMD EPYC), summing to 13 min.", "BoltzTraP2, band interpolation and Boltzmann transport, 4 runs (25 atoms, 10 bands): from 4 s (80 irreducible k-points) to 15 s (1,569 irreducible k-points) on 4 vCPUs (AMD EPYC), summing to 28 s.", "Together these used 3.4 vCPU-hours."]}}